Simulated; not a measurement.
{"material": "amorphous Hf₉₀Zr₁₀ oxide", "family": "amorphous high-κ oxides", "design": {"base": "Hf", "second": "Zr", "second_percent": 10, "third": null, "third_percent": 0, "fourth": null, "fourth_percent": 0, "nitrogen": 0}, "nominal_atomic_percent": {"Hf": 30.0, "O": 66.67, "Zr": 3.33}, "method": "The learned potential PET-MAD-S 1.6 cooled 6 melts of about 100 atoms (starting temperature 4200 to 4500 K) at 92 to 290 K/ps, with its pressure corrected to DFT's, to 45% of their starting temperature, and then to 300 K in a few ps. r²SCAN+rVV10 then relaxed each glass's atoms and volume at 0 K. Springs kept the hot anions from pairing. So fast a quench leaves more disorder than a real glass has, and the composition may really crystallise or unmix. VASP then calculated the cells in r²SCAN+rVV10 at one k-point, without spin. A learned potential proposes how the ions follow a strain or a field, and directions in which it slides are pinned. That can leave one cell's modulus a fifth too high. The moduli are Voigt's averages, an upper bound. Neighbours are counted within 1.32 times the cation's usual distance to its three nearest anions, and their means are over the cations. The mean bond length averages each kind of bond's median. The formation energy is from the elements' crystals and molecules, with no correction. The electrons' responses are plain r²SCAN's. The spectrum is of independent electrons on a finer mesh, with the empty bands raised by HSE06's shift. Tauc's line is fitted where α is 30,000 to 200,000 per cm, and no gap is given where it ends well below the cells' lowest transitions. The index is at 633 nm, from ε∞ in a finite field, with that spectrum's dispersion.", "check_against_measurements": {"summary": "Against measurements on dense films and bulk glasses of oxides and oxynitrides, this method's mean error, and its root-mean-square error in a change, were: density 1% low and 5% (45 cases); Young's modulus 18% low and 21% (29 cases); index 1% high and 3% (34 cases); dielectric constant κ 3% low and 37% (76 cases); Tauc gap 13% low and 23% (31 cases, and 1 with no value). Over amorphous materials of all sorts, they were 1% high and 2% for 50 bond lengths, and 1% high and 13% for 53 coordination numbers. No formation energy or thermal conductivity was compared.", "properties": {"density": {"bar": "met", "least_change_taken_as_resolved": "12%"}, "Young's modulus": {"bar": "missed, with an error in a change of 21% (23% among films), against a bar of 11% and 64% for predicting no change", "least_change_taken_as_resolved": "26%"}, "refractive index": {"bar": "missed, with an error in a change of 4.1% among films, against a bar of 3.5% and 19% for predicting no change", "least_change_taken_as_resolved": "7%"}, "dielectric constant κ": {"bar": "missed, with an error in a change of 37% (45% among films), against a bar of 15% and 90% for predicting no change", "least_change_taken_as_resolved": "57%"}, "Tauc gap": {"bar": "missed, with an error in a change of 23%, against a bar of 9% and 39% for predicting no change", "least_change_taken_as_resolved": "26%"}, "mean bond length": {"bar": "missed, with an error in a change of 2.7% among films, against a bar of 2% and 22% for predicting no change", "least_change_taken_as_resolved": "4%"}, "mean coordination number": {"bar": "missed, with an error in a change of 13% (15% among films), against a bar of 10% and 69% for predicting no change", "least_change_taken_as_resolved": "17%"}}}, "density_g_per_cm3": {"mean": 9.159, "standard_error": 0.057, "cells": 6}, "youngs_modulus_gpa": {"mean": 150.887, "standard_error": 5.757, "cells": 6}, "refractive_index": {"mean": 2.115, "standard_error": 0.003, "cells": 4}, "static_dielectric_constant": {"mean": 22.156, "standard_error": 0.729, "cells": 4}, "tauc_gap_ev": {"mean": 5.282, "standard_error": 0.068, "cells": 4}, "mean_coordination": {"mean": 6.445, "standard_error": 0.038, "cells": 6}, "mean_bond_length_angstrom": {"mean": 2.112, "standard_error": 0.004, "cells": 6}, "formation_energy_ev_per_atom": {"mean": -3.715, "standard_error": 0.006, "cells": 6}, "neighbours": {"Hf": {"O": {"number": 6.461, "median_distance_angstrom": 2.11}}, "O": {"Hf": {"number": 2.908, "median_distance_angstrom": 2.11}, "Zr": {"number": 0.315, "median_distance_angstrom": 2.129}}, "Zr": {"O": {"number": 6.3, "median_distance_angstrom": 2.129}}}, "spectrum": {"note": "Near and below the gap it includes the defect states that so fast a quench leaves.", "photon_energy_ev": [4.3, 4.8, 5.3, 5.8, 6.3, 6.8, 7.3, 7.8, 8.3], "epsilon_2": [0.0, 0.0, 0.044, 0.365, 1.281, 2.593, 4.113, 5.215, 5.596]}, "notes_on_the_results": {"remarks": ["1 of the 6 melts showed Bragg peaks at first, and ended amorphous only when cooled again, faster.", "HSE06's highest filled and lowest empty levels at Γ, which may be a defect's, lie 5.22, 5.06, 5.33, 5.14 eV apart in the cells. It puts the six levels on each side of the gap 1.11 eV further apart, on average, than r²SCAN does.", "Tauc's line is fitted to the cells' mean r²SCAN spectrum of independent electrons, raised by that much, where α is 30,000 to 200,000 cm⁻¹. α first reaches 10,000 cm⁻¹ at 5.45 eV and 100,000 cm⁻¹ at 6.15 eV.", "The cells' own indices are 2.120, 2.106, 2.113, 2.119, and those cells' mean density is 9.147 g/cm³."]}, "run_times": ["melt and quench on the learned potential PET-MAD-S 1.6 (with VASP's single points, to correct its pressure), 6 runs (99 to 102 atoms): 5,102 to 7,380 s each on 4 vCPUs (AMD EPYC).", "r²SCAN+rVV10 relaxation in VASP, 6 runs (99 to 102 atoms): 440 to 581 s each on 16 vCPUs (AMD EPYC).", "r²SCAN response to a field in VASP, 4 runs (99 to 102 atoms): 1,794 to 3,286 s each on 16 vCPUs (AMD EPYC).", "r²SCAN+rVV10 force constants in VASP, 4 runs (99 to 102 atoms): 627 to 1,056 s each on 16 vCPUs (AMD EPYC).", "r²SCAN+rVV10 elastic constants in VASP, 6 runs (99 to 102 atoms): 819 to 1,958 s each on 16 vCPUs (AMD EPYC, Intel Xeon).", "HSE06 levels in VASP, 4 runs (99 to 102 atoms): 276 to 359 s each on 16 vCPUs (AMD EPYC).", "r²SCAN optical spectrum in VASP, 4 runs (99 to 102 atoms): 542 to 834 s each on 16 vCPUs (AMD EPYC, Intel Xeon)."]}